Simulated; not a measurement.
{"series": "The ions of ZrCl2(NMe2)ₙ, in the gas", "what_changes": "the number of NMe2 ligands, n", "about": "These values are gathered from the members' own records, and the series may have further members that aren't given here. A pair of members is compared in the methods that have both. The methods disagree on it if two put it in opposite orders, each by more than any stated margin, and it's otherwise too close to tell if one is within that margin. Signs are counted likewise. A percentage is null where the mean size is within the margin. Agreement between methods doesn't show that they're right.", "quantities": [{"quantity": "the vertical ionisation energy, in eV", "methods_and_checks": ["Single points in PySCF, in a triple-zeta basis with diffuse functions (quadruple zeta for CCSD(T)), on ωB97X-D3(BJ) structures, with a shared spin–orbit shift and, unless the value is vertical, zero-point energy. A member may never have been made. The check that follows covers only the members that are marked as within it. On 24 measured vertical ionisation energies of transition metals' compounds (d⁰ and d¹⁰ halides and oxides, metallocenes and two carbonyls), ωB97M-V is off by a mean of 0.22 eV (2.3%), which passes the limit of 5% that was set beforehand, as do its trends."], "members": [{"member": "ZrCl2", "note": "It's within the check. The lowest state of ZrCl2⁺ at the neutral's structure differs from the neutral's by more than one electron's orbital, so a spectrum's first strong band may be another's.", "ωB97M-V": 7.42, "PBE0-D3(BJ)": 7.54, "r²SCAN-D4": 7.58, "B2GP-PLYP-D3(BJ)": 7.51, "CCSD(T)": 7.57}, {"member": "ZrCl2(NMe2)", "ωB97M-V": 6.93, "PBE0-D3(BJ)": 6.9, "r²SCAN-D4": 6.87, "B2GP-PLYP-D3(BJ)": 6.84, "CCSD(T)": 6.91}, {"member": "ZrCl2(NMe2)2", "ωB97M-V": 8.56, "PBE0-D3(BJ)": 8.38, "r²SCAN-D4": 8.15, "B2GP-PLYP-D3(BJ)": 8.56}], "agreement": {"margin": 0.05, "all methods": {"on_each_member's_sign": {"agree": 3, "disagree": 0}, "on_each_pair's_order": {"agree": 3, "disagree": 0}}, "PBE0-D3(BJ) against ωB97M-V": {"on_each_member's_sign": {"agree": 3, "disagree": 0}, "on_each_pair's_order": {"agree": 3, "disagree": 0}, "mean_difference": -0.03, "mean_absolute_difference_as_percent_of_the_mean_size": 1.4, "mean_absolute_difference_in_changes_between_members_as_percent_of_their_mean_size": 18.4}, "r²SCAN-D4 against ωB97M-V": {"on_each_member's_sign": {"agree": 3, "disagree": 0}, "on_each_pair's_order": {"agree": 3, "disagree": 0}, "mean_difference": -0.103, "mean_absolute_difference_as_percent_of_the_mean_size": 2.7, "mean_absolute_difference_in_changes_between_members_as_percent_of_their_mean_size": 35.0}, "B2GP-PLYP-D3(BJ) against ωB97M-V": {"on_each_member's_sign": {"agree": 3, "disagree": 0}, "on_each_pair's_order": {"agree": 3, "disagree": 0}, "mean_difference": 0.0, "mean_absolute_difference_as_percent_of_the_mean_size": 0.8, "mean_absolute_difference_in_changes_between_members_as_percent_of_their_mean_size": 11.0}, "CCSD(T) against ωB97M-V": {"on_each_member's_sign": {"agree": 2, "disagree": 0}, "on_each_pair's_order": {"agree": 1, "disagree": 0}, "mean_difference": 0.065, "mean_absolute_difference_as_percent_of_the_mean_size": 1.2, "mean_absolute_difference_in_changes_between_members_as_percent_of_their_mean_size": 34.7}}}, {"quantity": "the adiabatic ionisation energy, in eV", "methods_and_checks": ["Single points in PySCF, in a triple-zeta basis with diffuse functions (quadruple zeta for CCSD(T)), on ωB97X-D3(BJ) structures, with a shared spin–orbit shift and, unless the value is vertical, zero-point energy. A member may never have been made. Each ion has the lowest form that any start reached. Other isomers weren't searched for, and may lie lower. The check that follows covers only the members that are marked as within it. On 23 measured adiabatic ionisation energies of transition metals' compounds (small oxides, carbonyls, Cp compounds and three monofluorides), ωB97M-V is off by a mean of 0.22 eV (2.9%), which passes the limit of 5% that was set beforehand, as do its trends."], "members": [{"member": "ZrCl2", "ωB97M-V": 7.2, "PBE0-D3(BJ)": 7.22, "r²SCAN-D4": 7.2, "B2GP-PLYP-D3(BJ)": 7.23, "CCSD(T)": 7.26}, {"member": "ZrCl2(NMe2)", "ωB97M-V": 6.82, "PBE0-D3(BJ)": 6.78, "r²SCAN-D4": 6.77, "B2GP-PLYP-D3(BJ)": 6.74, "CCSD(T)": 6.81}, {"member": "ZrCl2(NMe2)2", "ωB97M-V": 7.86, "PBE0-D3(BJ)": 7.63, "r²SCAN-D4": 7.51, "B2GP-PLYP-D3(BJ)": 7.82}], "agreement": {"margin": 0.05, "all methods": {"on_each_member's_sign": {"agree": 3, "disagree": 0}, "on_each_pair's_order": {"agree": 3, "disagree": 0}}, "PBE0-D3(BJ) against ωB97M-V": {"on_each_member's_sign": {"agree": 3, "disagree": 0}, "on_each_pair's_order": {"agree": 3, "disagree": 0}, "mean_difference": -0.0833, "mean_absolute_difference_as_percent_of_the_mean_size": 1.3, "mean_absolute_difference_in_changes_between_members_as_percent_of_their_mean_size": 24.0}, "r²SCAN-D4 against ωB97M-V": {"on_each_member's_sign": {"agree": 3, "disagree": 0}, "on_each_pair's_order": {"agree": 3, "disagree": 0}, "mean_difference": -0.133, "mean_absolute_difference_as_percent_of_the_mean_size": 1.8, "mean_absolute_difference_in_changes_between_members_as_percent_of_their_mean_size": 33.7}, "B2GP-PLYP-D3(BJ) against ωB97M-V": {"on_each_member's_sign": {"agree": 3, "disagree": 0}, "on_each_pair's_order": {"agree": 3, "disagree": 0}, "mean_difference": -0.03, "mean_absolute_difference_as_percent_of_the_mean_size": 0.7, "mean_absolute_difference_in_changes_between_members_as_percent_of_their_mean_size": 10.6}, "CCSD(T) against ωB97M-V": {"on_each_member's_sign": {"agree": 2, "disagree": 0}, "on_each_pair's_order": {"agree": 1, "disagree": 0}, "mean_difference": 0.025, "mean_absolute_difference_as_percent_of_the_mean_size": 0.5, "mean_absolute_difference_in_changes_between_members_as_percent_of_their_mean_size": 18.4}}}, {"quantity": "the adiabatic electron affinity, in eV", "methods_and_checks": ["Single points in PySCF, in a triple-zeta basis with diffuse functions (quadruple zeta for CCSD(T)), on ωB97X-D3(BJ) structures, with a shared spin–orbit shift and, unless the value is vertical, zero-point energy. A member may never have been made. Each ion has the lowest form that any start reached. Other isomers weren't searched for, and may lie lower. The check that follows covers only the members that are marked as within it. On 36 measured adiabatic electron affinities of transition metals' compounds (mostly oxides and carbonyls, with only two halides), ωB97M-V is off by a mean of 0.20 eV (9.8%), which passes the limit of 12% that was set beforehand, as do its trends."], "members": [{"member": "ZrCl2", "ωB97M-V": 1.56, "PBE0-D3(BJ)": 1.27, "r²SCAN-D4": 1.33, "B2GP-PLYP-D3(BJ)": 1.47, "CCSD(T)": 1.58}, {"member": "ZrCl2(NMe2)", "ωB97M-V": 0.83, "PBE0-D3(BJ)": 0.67, "r²SCAN-D4": 0.62, "B2GP-PLYP-D3(BJ)": 0.79, "CCSD(T)": 0.91}, {"member": "ZrCl2(NMe2)2", "ωB97M-V": 0.55, "PBE0-D3(BJ)": 0.54, "r²SCAN-D4": 0.54, "B2GP-PLYP-D3(BJ)": 0.39}], "agreement": {"margin": 0.05, "all methods": {"on_each_member's_sign": {"agree": 3, "disagree": 0}, "on_each_pair's_order": {"agree": 3, "disagree": 0}}, "PBE0-D3(BJ) against ωB97M-V": {"on_each_member's_sign": {"agree": 3, "disagree": 0}, "on_each_pair's_order": {"agree": 3, "disagree": 0}, "mean_difference": -0.153, "mean_absolute_difference_as_percent_of_the_mean_size": 15.6, "mean_absolute_difference_in_changes_between_members_as_percent_of_their_mean_size": 27.7}, "r²SCAN-D4 against ωB97M-V": {"on_each_member's_sign": {"agree": 3, "disagree": 0}, "on_each_pair's_order": {"agree": 3, "disagree": 0}, "mean_difference": -0.15, "mean_absolute_difference_as_percent_of_the_mean_size": 15.3, "mean_absolute_difference_in_changes_between_members_as_percent_of_their_mean_size": 21.8}, "B2GP-PLYP-D3(BJ) against ωB97M-V": {"on_each_member's_sign": {"agree": 3, "disagree": 0}, "on_each_pair's_order": {"agree": 3, "disagree": 0}, "mean_difference": -0.0967, "mean_absolute_difference_as_percent_of_the_mean_size": 9.9, "mean_absolute_difference_in_changes_between_members_as_percent_of_their_mean_size": 11.9}, "CCSD(T) against ωB97M-V": {"on_each_member's_sign": {"agree": 2, "disagree": 0}, "on_each_pair's_order": {"agree": 1, "disagree": 0}, "mean_difference": 0.05, "mean_absolute_difference_as_percent_of_the_mean_size": 4.2, "mean_absolute_difference_in_changes_between_members_as_percent_of_their_mean_size": 8.2}}}, {"quantity": "the peak of the total cross section for ionisation by electrons, in Å²", "methods_and_checks": ["The binary-encounter-Bethe (BEB) model, on PySCF's Hartree–Fock orbitals with its threshold moved to DFT's ionisation energy, or on G₀W₀'s levels from ωB97X-D3(BJ). Both have core potentials beyond Ne. On 1 measured peak cross section of a transition metal's compound, BEB on Hartree–Fock's levels is off by 0.30 Å² (2.0%), but that is too few to judge."], "members": [{"member": "ZrCl2", "BEB on Hartree–Fock's levels": 11.1, "BEB on G₀W₀'s levels": 12.5}, {"member": "ZrCl2(NMe2)", "BEB on Hartree–Fock's levels": 17.9, "BEB on G₀W₀'s levels": 20.3}, {"member": "ZrCl2(NMe2)2", "BEB on Hartree–Fock's levels": 24.9, "BEB on G₀W₀'s levels": 28.5}], "agreement": {"BEB on G₀W₀'s levels against BEB on Hartree–Fock's levels": {"on_each_member's_sign": {"agree": 3, "disagree": 0}, "on_each_pair's_order": {"agree": 3, "disagree": 0}, "mean_difference": 2.47, "mean_absolute_difference_as_percent_of_the_mean_size": 13.7, "mean_absolute_difference_in_changes_between_members_as_percent_of_their_mean_size": 15.9}}}, {"quantity": "the mean static electronic polarisability, in Å³", "methods_and_checks": ["ωB97M-V without its VV10 term, in PySCF, with all electrons in x2c-TZVPPall and diffuse functions. The polarisability is the electronic part alone, from the dipole in small static fields. The check that follows covers only the members that are marked as within it. On 16 measured polarisabilities (of hydrides, halides, three metallocenes and OsO4), ωB97M-V is off by a mean of 0.31 Å³ (3.6%), which passes the limit of 6% that was set beforehand, as do its trends."], "members": [{"member": "ZrCl2", "ωB97M-V": 13.9}, {"member": "ZrCl2(NMe2)", "ωB97M-V": 16.5}, {"member": "ZrCl2(NMe2)2", "ωB97M-V": 21.0}]}]}